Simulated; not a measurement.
{"material": "amorphous Al₇₅Sc₂₅ oxide", "nominal_atomic_percent": {"Al": 30.0, "O": 60.0, "Sc": 10.0}, "how_its_cells_were_made": "The learned potential PET-MAD-S 1.6 cooled 6 melts of about 100 atoms (starting temperature 3200 to 3600 K) at 71 to 79 K/ps, with its pressure corrected to DFT's, to 45% of their starting temperature, and then to 300 K in a few ps. VASP, in r²SCAN+rVV10 without spin, then relaxed each glass's atoms and volume at 0 K. Springs kept the hot anions from pairing. So fast a quench leaves more disorder than a real glass has, and the composition may really crystallise or unmix.", "cells": 6, "density": {"method": "The volume that VASP's r²SCAN+rVV10 gave after the learned potential's quench.", "known_error": "It was 4% from the measured density (root mean square) in 45 oxide glasses and dense films.", "g_per_cm3": 3.35}, "thermal_conductivity": {"method": "Calculated by the harmonic theory of Allen and Feldman, in r²SCAN+rVV10 without spin, by our plane-wave PAW DFT code. That relaxed each cell's atoms again at its volume, to 0.003 eV/Å, and found its force constants by perturbation theory, at 500 eV and Γ. They were interpolated to 4×4×4 wavevectors, with the long-ranged forces of the Born charges. A mode's diffusivity sums its couplings to the others by the heat flux, and we gave that sum's delta function a Gaussian's standard deviation of 1.4 to 1.5 meV, which is four spacings of the lower half of the modes. The modes have Bose–Einstein statistics, and the structure is frozen at every temperature. Anharmonicity, the long free paths of sound waves, any electrons' heat and a film's interfaces are left out.", "known_error": "It usually reads low, and it failed its check on films. For about 55 bulk oxide glasses at room temperature, it gave a median 0.8 of the measured value, and 0.65 to 1.1 for eight in ten. About a quarter of those were measured as diffusivities, which we multiplied by our own heat capacities. For 19 oxide and nitride films the median was 0.8 too, but that range was 0.5 to 1.6, and it predicted the changes between one laboratory's films no better than assuming none. In–Zn and In–Ga–Zn oxides read 0.45 to 0.75, and no oxide of Hf or Zr could be checked. Other temperatures are nearly unchecked, and the cold values can be much lower still, as Si₃N₄'s was at 100 K.", "numerical_tests": "In tests on three to fourteen oxide cells each, other k-points, a higher cutoff or HSE06 moved the value at 300 K by under 2%. Twice the atoms moved Al₂O₃'s by 2%, and SiO₂'s by −1 ± 8%. VASP's force constants, with our own sum, agreed within 3% in two cells.", "cautions": ["Some of these results are doubtful; see the notes after them."], "at_300_k_w_per_m_k": 1.44, "its_standard_error_over_the_cells": 0.02, "by_cell_at_300_k_w_per_m_k": {"1": 1.5, "2": 1.47, "3": 1.44, "4": 1.48, "5": 1.38, "6": 1.39}, "thermal_diffusivity_at_300_k_mm2_per_s": 0.573, "by_temperature_w_per_m_k": {"100 K": 0.567, "150 K": 0.89, "200 K": 1.13, "250 K": 1.31, "300 K": 1.44, "400 K": 1.61, "500 K": 1.7, "600 K": 1.76}, "notes_on_the_results": {"cautions": ["In cell 6, some interpolated modes away from Γ are imaginary, and are left out.", "In cells 1 and 4, halving or doubling the Gaussian changes the value at 100 K by 11 to 12%."]}}, "minimum_thermal_conductivity": {"method": "Cahill and Pohl's formula, for comparison, with the speeds of sound from Voigt's averages of VASP's r²SCAN+rVV10 elastic constants. For those a learned potential proposed how the ions follow a strain.", "known_error": "For about 75 oxides and nitrides, the value at 300 K was a median 1.0 times the measured one, and 0.7 to 1.6 for eight in ten. Such cells' Young's moduli average about a fifth under the measured ones, so the speeds are probably a tenth low.", "longitudinal_and_transverse_speeds_km_per_s": [7.75, 4.14], "at_300_k_w_per_m_k": 1.4, "at_high_temperature_w_per_m_k": 1.8}, "thermodynamics": {"method": "Our harmonic sums over the same r²SCAN+rVV10 modes of our DFT code, at constant volume.", "known_error": "They weren't checked against measurements. They leave out anharmonicity, expansion, the glass transition and the configurational entropy.", "heat_capacity_j_per_g_k": {"100 K": 0.225, "150 K": 0.394, "200 K": 0.541, "250 K": 0.659, "300 K": 0.751, "400 K": 0.876, "500 K": 0.951, "600 K": 0.997}, "vibrational_entropy_at_300_k_j_per_k_and_mole_of_atoms": 14.1, "zero_point_energy_mev_per_atom": 85.8}, "vibrations": {"method": "Our sums over the same harmonic r²SCAN+rVV10 modes and Allen–Feldman diffusivities of our DFT code, with the cells pooled. A participation ratio is 1 where all atoms share a mode's energy equally.", "known_error": "They weren't checked against measurements. In four cells of various glasses, VASP's wavenumbers agreed within about 5 cm⁻¹ (root mean square). So small a cell describes the lowest band poorly, and overstates a localised mode's participation ratio.", "columns": ["per cent of the modes", "their mean diffusivity in mm²/s", "per cent of the conductivity at 300 K", "their mean participation ratio at Γ", "per cent of the infrared intensity at Γ, by the Born charges of every cell"], "by_wavenumber_per_cm": {"0 to 100": [2.6, 1.292, 8.8, 0.3, 0.5], "100 to 200": [11.8, 0.747, 21.9, 0.43, 3.4], "200 to 300": [15.4, 0.649, 23.1, 0.47, 7.0], "300 to 400": [15.0, 0.586, 18.2, 0.49, 12.6], "400 to 500": [13.8, 0.511, 12.7, 0.48, 16.6], "500 to 600": [11.9, 0.397, 7.2, 0.43, 15.9], "600 to 700": [10.2, 0.307, 3.9, 0.35, 18.6], "700 to 800": [9.2, 0.27, 2.5, 0.27, 14.2], "800 to 900": [7.2, 0.253, 1.4, 0.19, 8.5], "900 to 1000": [2.8, 0.219, 0.4, 0.09, 2.4], "1000 to 1100": [0.1, 0.029, 0.0, 0.02, 0.1], "1100 to 1200": [0.1, 0.037, 0.0, 0.02, 0.2]}}, "dielectric_response": {"method": "Perturbation theory in r²SCAN+rVV10 by our DFT code, on a shifted 2×2×2 mesh, with the ions' part from the harmonic modes at Γ. One soft mode can dominate that part in a cell, so these are medians over every cell.", "known_error": "These weren't themselves checked against measurements. In 356 oxide cells both constants were a median 2% above those of a method in VASP, whose static constant erred by about 25% against measured oxides. That one was 1.6 to 1.8 times too high for five of nine films with much La or Zr, and only 0.4 to 0.6 of the four highest measured constants, those of Nb₂O₅, SrTa₂O₆, LaLuO₃ and a bismuth borate.", "electronic_dielectric_constant": 3.19, "static_dielectric_constant": 11.9, "mean_born_charges_e": {"Al": 2.8, "O": -1.99, "Sc": 3.52}}, "run_times": ["r²SCAN+rVV10 relaxation, perturbation theory with a field and Allen–Feldman sums in our DFT code, 6 runs (100 atoms): 342 to 418 s each on 16 vCPUs (AMD EPYC)."]}